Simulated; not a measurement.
{"formula": "VRh5", "space_group": "Cmmm", "property": "plasma frequency and Fermi velocity", "method": {"name": "r²SCAN", "program": "The DFT code and BoltzTraP2 26.3.1", "known_error": "In our tests on 28 metals, its plasma frequencies missed the measured ones by 13% in the median and were mostly too high, most of all in the magnets Fe and FeSn, at 1.7 and 2.6 times the measured."}, "notes": ["BoltzTraP2 interpolated the bands from 2621 irreducible k-points. The sums over the Fermi surface are at 300 K, without spin–orbit coupling. The plasma frequency is Drude's, unscreened. All electrons are taken to have one mean free path λ, which isn't calculated. Correlations that make electrons heavier are left out."], "values": {"plasma_frequency_eV": 5.48, "rms_fermi_velocity_1e5_m_per_s": 4.66, "resistivity_times_mean_free_path_1e-16_ohm_m2": 8.33, "lowest_plasma_frequency_eV": 4.56, "highest_plasma_frequency_eV": 6.08, "resistivity_times_mean_free_path_along_best_axis_1e-16_ohm_m2": 6.82, "resistivity_times_mean_free_path_along_worst_axis_1e-16_ohm_m2": 11.3}, "structure": {"cell": {"a": 3.786, "b": 11.286, "c": 3.803}, "sites": [["V", "2a", 0, 0, 0], ["Rh", "2c", 0.5, 0, 0.5], ["Rh", "4i", 0, 0.3395, 0], ["Rh", "4j", 0, 0.1642, 0.5]], "relaxed_in": "r²SCAN", "starting_structure": "a calculated one from the Open Quantum Materials Database"}, "ground_state": {"method": "r²SCAN", "program": "dft", "energy_above_hull_meV_per_atom": 0, "magnetic_order": "none"}, "notes_on_the_results": {"notes": ["The plasma frequency is 6.08 eV along c, 5.68 along a and 4.56 along b, with a root mean square of 5.48. On their own k-mesh, these sums have 0.71 states per eV and atom at the Fermi level.", "The resistivity times λ is 6.82 × 10⁻¹⁶ Ω m² along c, 8.01 along a and 11.3 along b, with a harmonic mean of 8.33."]}, "run_times": {"this_property": ["r²SCAN single point with band energies, 5 runs (6 atoms, 540 k-points): from 16 s (bands at 375 k-points) to 30 s (bands at 320 k-points) on 4 vCPUs (AMD EPYC), summing to 1.9 min.", "r²SCAN single point with band energies, 3 runs (6 atoms, 540 k-points): from 12 s (bands at 1,017 k-points) to 14 s (bands at 1,310 k-points) on 16 vCPUs (AMD EPYC), summing to 38 s.", "BoltzTraP2, band interpolation and Boltzmann transport, 4 runs (6 atoms): from 7 s (10 bands, 156 irreducible k-points) to 44 s (10 bands, 2,621 irreducible k-points) on 4 vCPUs (AMD EPYC), summing to 67 s.", "Together these used 22 vCPU-minutes."]}}